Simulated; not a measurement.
{"molecule": "WCl5(NEt2)", "what": "How pentachloro(diethylamido)tungsten ionises, takes up an electron and breaks into ions, in the gas", "formula": "C4H10Cl5NW", "ligands": {"NEt2": "diethylamido"}, "about": "Each species is calculated as one molecule in vacuum, in its lowest form found. Molecules are chosen to fill series, and some have never been made.", "series": ["The ions of WCl5X, in the gas", "Ions by the loss of Cl from WCl5X, in the gas", "Ions by the loss of X from WCl5X, in the gas"], "method": {"program": "PySCF 2.15.1, with density fitting. Our own code converges most of its orbitals, by direct minimisation, moves the atoms, and does some of its sums in a faster order.", "structures": "Relaxed in ωB97X-D3(BJ) and def2-TZVP (def2-SVP on C and H past 12 atoms), with core potentials beyond Kr, and with diffuse s and p functions for an anion. Differences of its forces gave the harmonic vibrations. Hirshfeld's charges and spins rest on spherical, spin-restricted Hartree–Fock atoms in their ground configurations, with fractional fillings.", "search": "A neutral's shapes, conformers and spins were searched with the learned potential OrbMol-v2, and then with DFT. Each ion was relaxed in its likely spins, first in def2-SVP, from the neutral's structure, from forms that the potential proposed and, with up to 8 atoms, from stretched and bent ones. It's the lowest form that any start reached, even if its bonds changed. Other isomers weren't searched for, and may lie lower.", "energies": "Differences of single points on those structures, with all electrons and scalar relativity (X2C), in x2c-TZVPPall with diffuse s, p and d functions (on H, x2c-TZVPall with a diffuse s). Each electronic state is the lowest found in ωB97X-D3(BJ), and the other methods start from it. Open shells are unrestricted, and so is a singlet where that was found to lower it. The main method is ωB97M-V, whose VV10 term is added after convergence, and B2GP-PLYP is a double hybrid. Each species has the spin that is lowest in ωB97M-V, unless all three other functionals put another lower. PBE0, and r²SCAN more so, tend to spread a hole or an extra electron too widely, which makes such ions too stable. An anion counts only if it holds its electron, in ωB97M-V and at its own structure, since the energy of one that doesn't depends on the basis.", "shared_terms": "Every method's value includes the same spin–orbit shift, from two-component X2C with Boettger's screening, in a split-valence basis, with 30% exact and 70% non-collinear Slater exchange, whose spin part is scaled where a transition metal's spin would otherwise change. In tests that scaling itself lowered a state by up to 0.14 eV (2% of an ionisation energy), and which states had it isn't recorded. The shift can also miss much of a degenerate level's lowering, which matters most in small radicals of heavy metals. Adiabatic values and thresholds are for 0 K, with the same unscaled zero-point energies. Vertical ones have none. An affinity is positive where the anion lies below the neutral.", "neutrals_whose_search_was_refined_in_PBE0-D3(BJ)_in_dft": ["WCl5(NEt2)", "WCl5", "NEt2"]}, "checks_against_measurements": ["On 24 measured vertical ionisation energies of transition metals' compounds (d⁰ and d¹⁰ halides and oxides, metallocenes and two carbonyls), ωB97M-V is off by a mean of 0.22 eV (2.3%), which passes the limit of 5% that was set beforehand, as do its trends. It had no case like this one, so this counts as unchecked.", "On 23 measured adiabatic ionisation energies of transition metals' compounds (small oxides, carbonyls, Cp compounds and three monofluorides), ωB97M-V is off by a mean of 0.22 eV (2.9%), which passes the limit of 5% that was set beforehand, as do its trends. It had no case like this one, so this counts as unchecked.", "On 36 measured adiabatic electron affinities of transition metals' compounds (mostly oxides and carbonyls, with only two halides), ωB97M-V is off by a mean of 0.20 eV (9.8%), which passes the limit of 12% that was set beforehand, as do its trends. It had no case like this one, so this counts as unchecked.", "On 14 measured vertical detachment energies (two thirds of them of metal halides' closed-shell anions), ωB97M-V is off by a mean of 0.13 eV (2.7%), but that is too few to judge. It gave no value for 1 more. Its mean signed error is -2.0%, and its largest is 0.22 eV. Its differences between related molecules are 17% off, and 5 of the 5 that are clearly not zero have the right sign. The other methods' mean errors are PBE0-D3(BJ) 11.1% on 14, r²SCAN-D4 15.0% on 14, B2GP-PLYP-D3(BJ) 5.4% on 14, CCSD(T) 1.2% on 14.", "On 16 measured thresholds of dissociative ionisation (of halomethanes, three hydrides and three carbonyls), ωB97M-V is off by a mean of 0.25 eV (2.1%), which passes the limit of 3% that was set beforehand, as do its trends. It had no case like this one, so this counts as unchecked.", "Vertical affinities and the other thresholds have no check of their own."], "check_of_the_search": "120 of these molecules, of up to 25 atoms, were drawn at random and calculated again from other starts, with twice the search. Of 63 main-group ones, 59 kept their ionisation energies and adiabatic affinity within 0.05 eV (about 0.5% of an ionisation energy), and in 1 a value changed by over 0.2 eV or only one search found the ion. Of 57 with a transition metal, 54 kept their ionisation energies and adiabatic affinity within 0.05 eV (about 0.5% of an ionisation energy), and in none a value changed by over 0.2 eV or only one search found the ion.", "check_in_a_second_code": "Psi4 1.11 repeated ωB97M-V's single points for 56 small molecules drawn at random, from its own first guess and with no search for the electronic state. Of 99 adiabatic ionisation energies and affinities, 88 agree within 0.02 eV (about 0.2% of an ionisation energy, or 1% of an affinity), and 9 differ by over 0.1 eV. In 8 of those Psi4's total energies are the higher, as they would be if it stopped in a higher state. The median difference is 0.3 meV. ", "doubts": ["Some of these results are doubtful; see the notes after them."], "ionisation": {"vertical_ionisation_energy": {"eV": {"ωB97M-V": 9.51, "PBE0-D3(BJ)": 9.26, "r²SCAN-D4": 9.08, "B2GP-PLYP-D3(BJ)": 9.52}, "agreement": "They agree on its sign, and span 0.44 eV (5% of ωB97M-V's).", "of_which_eV": {"spin–orbit": 0.0}}, "adiabatic_ionisation_energy": {"eV": {"ωB97M-V": 8.61, "PBE0-D3(BJ)": 8.46, "r²SCAN-D4": 8.37, "B2GP-PLYP-D3(BJ)": 8.7}, "agreement": "They agree on its sign, and span 0.33 eV (4% of ωB97M-V's).", "of_which_eV": {"zero-point": -0.01, "spin–orbit": 0.02}}, "the_ion's_relaxation_from_the_neutral's_structure_in_ωB97M-V_eV": -0.91, "the_orbital_that_is_emptied_in_ωB97M-V": {"percent_on": {"N 2p": 45, "Cl 3p": 28, "W 5d": 12, "C 2p": 9, "H 1s": 5}, "rms_radius_Å": 2.1, "without_that_electron_it_is_a": "doublet"}}, "attachment": {"vertical_electron_affinity": {"eV": {"ωB97M-V": 3.69, "PBE0-D3(BJ)": 3.36, "r²SCAN-D4": 3.11, "B2GP-PLYP-D3(BJ)": 3.17}, "agreement": "They agree on its sign, and span 0.58 eV (16% of ωB97M-V's).", "of_which_eV": {"spin–orbit": 0.12}}, "adiabatic_electron_affinity": {"eV": {"ωB97M-V": 3.92, "PBE0-D3(BJ)": 3.56, "r²SCAN-D4": 3.35, "B2GP-PLYP-D3(BJ)": 3.38}, "agreement": "They agree on its sign, and span 0.57 eV (15% of ωB97M-V's).", "of_which_eV": {"zero-point": 0.03, "spin–orbit": 0.11}}, "anion's_vertical_detachment_energy": {"eV": {"ωB97M-V": 4.06, "PBE0-D3(BJ)": 3.7, "r²SCAN-D4": 3.42, "B2GP-PLYP-D3(BJ)": 3.45}, "agreement": "They agree on its sign, and span 0.64 eV (16% of ωB97M-V's).", "of_which_eV": {"spin–orbit": 0.11}}, "the_ion's_relaxation_from_the_neutral's_structure_in_ωB97M-V_eV": -0.2, "the_extra_electron's_orbital_in_the_relaxed_anion_in_ωB97M-V": {"percent_on": {"W 5d": 68, "Cl 3p": 26}, "rms_radius_Å": 1.7, "without_that_electron_it_is_a": "singlet"}}, "breaking": {"a_threshold_is": "The least energy that an electron has to bring, for two parts at rest in their lowest forms. An ion can appear later than that, since no barrier or rate of breaking is calculated, and attachment happens only at the molecule's resonances, which aren't calculated either. A negative threshold means that the step gives out energy. To break a bond into neutrals or an ion pair, an electron usually has to excite the molecule first, which can take several eV more than the energy given. Only the breaks that are listed were calculated, and another, such as one within a ligand or the loss of H2 or HX, may need less.", "breaks": [{"parts": [{"species": "WCl4(NEt2)", "name": "tetrachloro(diethylamido)tungsten", "spins": {"WCl4(NEt2)": "doublet", "WCl4(NEt2)⁺": "singlet", "WCl4(NEt2)⁻": "triplet"}, "in_ωB97M-V_eV": {"adiabatic ionisation energy": 7.83, "adiabatic electron affinity": 3.0}}, {"species": "Cl", "name": "chlorine atom", "spins": {"Cl": "doublet", "Cl⁺": "triplet", "Cl⁻": "singlet"}, "in_ωB97M-V_eV": {"adiabatic ionisation energy": 12.99, "adiabatic electron affinity": 3.59}}], "thresholds": [{"bond dissociation energy at 0 K": "WCl5(NEt2) → WCl4(NEt2) + Cl", "eV": {"ωB97M-V": 1.92, "PBE0-D3(BJ)": 2.21, "r²SCAN-D4": 2.51, "B2GP-PLYP-D3(BJ)": 2.43}, "agreement": "They agree on its sign, and span 0.59 eV (31% of ωB97M-V's).", "of_which_eV": {"zero-point": -0.06, "spin–orbit": -0.11}}, {"dissociative ionisation": "e⁻ + WCl5(NEt2) → WCl4(NEt2)⁺ + Cl + 2 e⁻", "eV": {"ωB97M-V": 9.76, "PBE0-D3(BJ)": 9.74, "r²SCAN-D4": 9.82, "B2GP-PLYP-D3(BJ)": 9.83}, "agreement": "They agree on its sign, and span 0.09 eV (1% of ωB97M-V's).", "of_which_eV": {"zero-point": -0.04, "spin–orbit": -0.06}, "dissociation_energy_of_WCl5(NEt2)⁺_into_these_in_ωB97M-V_eV": 1.15}, {"dissociative ionisation": "e⁻ + WCl5(NEt2) → WCl4(NEt2) + Cl⁺ + 2 e⁻", "eV": {"ωB97M-V": 14.91, "PBE0-D3(BJ)": 15.18, "r²SCAN-D4": 15.54, "B2GP-PLYP-D3(BJ)": 15.31}, "agreement": "They agree on its sign, and span 0.63 eV (4% of ωB97M-V's).", "of_which_eV": {"zero-point": -0.06, "spin–orbit": -0.08}, "dissociation_energy_of_WCl5(NEt2)⁺_into_these_in_ωB97M-V_eV": 6.3}, {"dissociative attachment": "e⁻ + WCl5(NEt2) → WCl4(NEt2)⁻ + Cl", "eV": {"ωB97M-V": -1.07, "PBE0-D3(BJ)": -0.54, "r²SCAN-D4": -0.11, "B2GP-PLYP-D3(BJ)": -0.27}, "agreement": "They agree on its sign, and span 0.96 eV (90% of ωB97M-V's).", "of_which_eV": {"zero-point": -0.07, "spin–orbit": -0.08}, "dissociation_energy_of_WCl5(NEt2)⁻_into_these_in_ωB97M-V_eV": 2.85}, {"dissociative attachment": "e⁻ + WCl5(NEt2) → WCl4(NEt2) + Cl⁻", "eV": {"ωB97M-V": -1.66, "PBE0-D3(BJ)": -1.31, "r²SCAN-D4": -1.06, "B2GP-PLYP-D3(BJ)": -1.08}, "agreement": "They agree on its sign, and span 0.60 eV (36% of ωB97M-V's).", "of_which_eV": {"zero-point": -0.06, "spin–orbit": -0.07}, "dissociation_energy_of_WCl5(NEt2)⁻_into_these_in_ωB97M-V_eV": 2.26}, {"ion pair": "e⁻ + WCl5(NEt2) → WCl4(NEt2)⁺ + Cl⁻ + e⁻", "eV": {"ωB97M-V": 6.17, "PBE0-D3(BJ)": 6.22, "r²SCAN-D4": 6.25, "B2GP-PLYP-D3(BJ)": 6.32}, "agreement": "They agree on its sign, and span 0.15 eV (2% of ωB97M-V's).", "of_which_eV": {"zero-point": -0.04, "spin–orbit": -0.02}}]}, {"parts": [{"species": "WCl5", "name": "tungsten pentachloride", "spins": {"WCl5": "doublet", "WCl5⁺": "singlet", "WCl5⁻": "triplet"}, "in_ωB97M-V_eV": {"adiabatic ionisation energy": 8.82, "adiabatic electron affinity": 3.58}}, {"species": "NEt2", "name": "diethylaminyl radical", "spins": {"NEt2": "doublet", "NEt2⁺": "singlet", "NEt2⁻": "singlet"}, "in_ωB97M-V_eV": {"adiabatic ionisation energy, to NEt2⁺ (rearranged)": 5.09, "adiabatic electron affinity": 0.66}, "notes": ["NEt2⁺ has 1 stretched or broken C–H bond (1.97 Å) and 1 new N–H contact at a bonding distance (1.02 Å).", "In the search's def2-SVP, the lowest form with the neutral's bonds is a triplet 3.6 eV higher, which may not be a minimum."]}], "thresholds": [{"bond dissociation energy at 0 K": "WCl5(NEt2) → WCl5 + NEt2", "eV": {"ωB97M-V": 1.91, "PBE0-D3(BJ)": 2.08, "r²SCAN-D4": 2.19, "B2GP-PLYP-D3(BJ)": 2.58}, "agreement": "They agree on its sign, and span 0.67 eV (35% of ωB97M-V's).", "of_which_eV": {"zero-point": -0.17, "spin–orbit": -0.09}}, {"dissociative ionisation": "e⁻ + WCl5(NEt2) → WCl5⁺ + NEt2 + 2 e⁻", "eV": {"ωB97M-V": 10.74, "PBE0-D3(BJ)": 10.63, "r²SCAN-D4": 10.52, "B2GP-PLYP-D3(BJ)": 10.99}, "agreement": "They agree on its sign, and span 0.47 eV (4% of ωB97M-V's).", "of_which_eV": {"zero-point": -0.14, "spin–orbit": 0.03}, "dissociation_energy_of_WCl5(NEt2)⁺_into_these_in_ωB97M-V_eV": 2.13}, {"dissociative ionisation": "e⁻ + WCl5(NEt2) → WCl5 + NEt2⁺ (rearranged) + 2 e⁻", "eV": {"ωB97M-V": 7.01, "PBE0-D3(BJ)": 7.25, "r²SCAN-D4": 7.45, "B2GP-PLYP-D3(BJ)": 7.65}, "agreement": "They agree on its sign, and span 0.64 eV (9% of ωB97M-V's).", "of_which_eV": {"zero-point": -0.04, "spin–orbit": -0.09}, "dissociation_energy_of_WCl5(NEt2)⁺_into_these_in_ωB97M-V_eV": -1.6}, {"dissociative attachment": "e⁻ + WCl5(NEt2) → WCl5⁻ + NEt2", "eV": {"ωB97M-V": -1.66, "PBE0-D3(BJ)": -1.22, "r²SCAN-D4": -0.93, "B2GP-PLYP-D3(BJ)": -0.69}, "agreement": "They agree on its sign, and span 0.97 eV (58% of ωB97M-V's).", "of_which_eV": {"zero-point": -0.18, "spin–orbit": -0.02}, "dissociation_energy_of_WCl5(NEt2)⁻_into_these_in_ωB97M-V_eV": 2.26}, {"dissociative attachment": "e⁻ + WCl5(NEt2) → WCl5 + NEt2⁻", "eV": {"ωB97M-V": 1.25, "PBE0-D3(BJ)": 1.5, "r²SCAN-D4": 1.59, "B2GP-PLYP-D3(BJ)": 1.91}, "agreement": "They agree on its sign, and span 0.66 eV (53% of ωB97M-V's).", "of_which_eV": {"zero-point": -0.25, "spin–orbit": -0.09}, "dissociation_energy_of_WCl5(NEt2)⁻_into_these_in_ωB97M-V_eV": 5.17}, {"ion pair": "e⁻ + WCl5(NEt2) → WCl5⁻ + NEt2⁺ (rearranged) + e⁻", "eV": {"ωB97M-V": 3.43, "PBE0-D3(BJ)": 3.95, "r²SCAN-D4": 4.33, "B2GP-PLYP-D3(BJ)": 4.38}, "agreement": "They agree on its sign, and span 0.95 eV (28% of ωB97M-V's).", "of_which_eV": {"zero-point": -0.06, "spin–orbit": -0.02}}]}], "notes": ["In ωB97M-V the lowest dissociative ionisation here is e⁻ + WCl5(NEt2) → WCl5 + NEt2⁺ (rearranged) + 2 e⁻, at 7.01 eV. It's the lowest in the other methods too.", "Of the thresholds given, the lowest whose ion keeps its own bonds is e⁻ + WCl5(NEt2) → WCl4(NEt2)⁺ + Cl + 2 e⁻, at 9.76 eV.", "In ωB97M-V the form found of WCl5(NEt2)⁺ lies 1.60 eV above WCl5 and NEt2⁺ (rearranged), so it's at best metastable, and a loose complex of those would be lower.", "In ωB97M-V the lowest dissociative attachment here is e⁻ + WCl5(NEt2) → WCl5⁻ + NEt2, at -1.66 eV. Another is lower in PBE0-D3(BJ), r²SCAN-D4 and B2GP-PLYP-D3(BJ)."]}, "structures": [{"species": "WCl5(NEt2)", "spin": "singlet", "in_ωB97X-D3(BJ)": {"parts": [{"part": "W", "count": 1, "Hirshfeld_charge_e": 0.58}, {"part": "Cl", "count": 4, "distances_Å": {"W–Cl": 2.299}, "Hirshfeld_charge_e": -0.12}, {"part": "Cl", "count": 1, "distances_Å": {"W–Cl": 2.324}, "Hirshfeld_charge_e": -0.18}, {"part": "NEt2", "count": 1, "distances_Å": {"W–N": 1.914}, "Hirshfeld_charge_e": 0.11}], "angles_degrees": {"Cl–W–Cl": [89, 90, 91, 178], "Cl–W–N": [91, 180]}, "zero_point_energy_eV": 4.031, "atoms_Å": "W 0.000 0.000 0.000; Cl 2.027 0.059 1.083; Cl -1.058 -0.207 2.034; Cl -0.141 2.310 0.218; Cl 1.051 0.306 -2.025; Cl -2.030 0.016 -1.078; C 1.959 -3.417 0.549; C 0.611 -2.791 0.890; N 0.117 -1.902 -0.179; C -0.278 -2.628 -1.403; C -1.536 -3.466 -1.201; H 1.893 -4.130 -0.286; H 2.332 -3.966 1.428; H 2.694 -2.640 0.294; H 0.689 -2.208 1.813; H -0.156 -3.562 1.064; H 0.575 -3.253 -1.709; H -0.437 -1.896 -2.200; H -1.375 -4.309 -0.514; H -2.357 -2.845 -0.815; H -1.848 -3.882 -2.171"}}, {"species": "WCl5(NEt2)⁺", "spin": "doublet", "⟨S²⟩_in_ωB97M-V": 0.76, "starts_relaxed": {"by the learned potential": 28, "by DFT": 3}, "in_ωB97X-D3(BJ)": {"parts": [{"part": "W", "count": 1, "Hirshfeld_charge_e": 0.62, "Hirshfeld_spin": -0.01}, {"part": "Cl", "count": 2, "distances_Å": {"W–Cl": 2.251}, "Hirshfeld_charge_e": 0.0, "Hirshfeld_spin": 0.01}, {"part": "Cl", "count": 2, "distances_Å": {"W–Cl": 2.253}, "Hirshfeld_charge_e": -0.01, "Hirshfeld_spin": 0.04}, {"part": "Cl", "count": 1, "distances_Å": {"W–Cl": 2.206}, "Hirshfeld_charge_e": 0.05, "Hirshfeld_spin": -0.01}, {"part": "NEt2", "count": 1, "distances_Å": {"W–N": 2.218}, "Hirshfeld_charge_e": 0.37, "Hirshfeld_spin": 0.93}], "angles_degrees": {"Cl–W–Cl": [89, 90, 93, 99, 162, 174], "Cl–W–N": [81, 87, 180]}, "zero_point_energy_eV": 4.022, "atoms_Å": "W 0.000 0.000 0.000; Cl -1.487 0.438 -1.632; Cl 1.606 -0.287 -1.554; Cl 0.314 2.138 0.441; Cl -1.707 -0.414 1.410; Cl 1.451 -0.660 1.589; C 1.335 -3.830 0.274; C -0.051 -3.210 0.513; N -0.315 -2.150 -0.448; C -0.804 -2.631 -1.731; C -2.318 -2.892 -1.675; H 1.402 -4.303 -0.716; H 1.502 -4.606 1.035; H 2.133 -3.081 0.361; H -0.121 -2.803 1.528; H -0.828 -3.982 0.394; H -0.276 -3.568 -1.971; H -0.569 -1.893 -2.507; H -2.567 -3.679 -0.950; H -2.875 -1.982 -1.414; H -2.647 -3.227 -2.669"}}, {"species": "WCl5(NEt2)⁻", "spin": "doublet", "⟨S²⟩_in_ωB97M-V": 0.76, "starts_relaxed": {"by the learned potential": 28, "by DFT": 2}, "in_ωB97X-D3(BJ)": {"parts": [{"part": "W", "count": 1, "Hirshfeld_charge_e": 0.48, "Hirshfeld_spin": 0.82}, {"part": "Cl", "count": 4, "distances_Å": {"W–Cl": 2.354}, "Hirshfeld_charge_e": -0.23, "Hirshfeld_spin": 0.04}, {"part": "Cl", "count": 1, "distances_Å": {"W–Cl": 2.408}, "Hirshfeld_charge_e": -0.35, "Hirshfeld_spin": 0.06}, {"part": "NEt2", "count": 1, "distances_Å": {"W–N": 1.934}, "Hirshfeld_charge_e": -0.19, "Hirshfeld_spin": -0.01}], "angles_degrees": {"Cl–W–Cl": [88, 89, 90, 177], "Cl–W–N": [91, 92, 180]}, "zero_point_energy_eV": 4.003, "atoms_Å": "W 0.000 0.000 0.000; Cl 2.073 0.080 1.112; Cl -1.115 -0.200 2.061; Cl -0.136 2.393 0.227; Cl 1.106 0.318 -2.051; Cl -2.082 0.041 -1.098; C 1.970 -3.418 0.554; C 0.611 -2.797 0.880; N 0.115 -1.922 -0.183; C -0.285 -2.638 -1.395; C -1.555 -3.467 -1.205; H 1.918 -4.122 -0.292; H 2.347 -3.973 1.429; H 2.693 -2.626 0.308; H 0.691 -2.205 1.798; H -0.136 -3.586 1.079; H 0.550 -3.281 -1.729; H -0.446 -1.900 -2.188; H -1.409 -4.305 -0.504; H -2.365 -2.827 -0.825; H -1.873 -3.891 -2.172"}}], "notes_on_the_results": {"doubts": ["ωB97M-V lies 0.53 eV outside the other functionals' range for e⁻ + WCl5(NEt2) → WCl4(NEt2)⁻ + Cl (and over 0.3 eV for the vertical electron affinity, the adiabatic electron affinity, the anion's vertical detachment energy and 3 more thresholds), so the main value is unsure. In smaller compounds of transition metals where it did so, CCSD(T) usually lay towards the others."]}, "run_times": ["ωB97X-D3(BJ) relaxations of a neutral species, with its vibrations, and its single points in four functionals and with spin–orbit coupling, and its ions at that structure, its Hartree–Fock orbitals and its dipole in small fields, in PySCF, 2 runs (20 to 21 atoms): 3,265 to 5,708 s each on 16 vCPUs (AMD EPYC, Intel Xeon).", "search over the ions' shapes, conformers and spins, with the learned potential OrbMol-v2, 4 runs (6 to 21 atoms): 30 to 213 s each on 4 vCPUs (AMD EPYC).", "ωB97X-D3(BJ) relaxations of a cation, with its vibrations, and its single points in four functionals and with spin–orbit coupling, in PySCF, 2 runs (20 to 21 atoms): 1,703 to 3,800 s each on 16 vCPUs (AMD EPYC, Intel Xeon).", "ωB97X-D3(BJ) relaxations of an anion, with its vibrations, and its single points in four functionals and with spin–orbit coupling, in PySCF, 2 runs (20 to 21 atoms): 4,165 to 4,930 s each on 16 vCPUs (AMD EPYC).", "search over shapes, conformers and spins, with the learned potential OrbMol-v2 (20 atoms): 91 s on 4 vCPUs (AMD EPYC).", "ωB97X-D3(BJ) relaxations of a neutral species, with its vibrations, and its single points in four functionals and with spin–orbit coupling, and its ions at that structure, its Hartree–Fock orbitals and its dipole in small fields, in PySCF, 2 runs (1 to 15 atoms): 20 to 705 s each on 4 vCPUs (AMD EPYC).", "ωB97X-D3(BJ) relaxations of a cation, with its vibrations, and its single points in four functionals and with spin–orbit coupling, in PySCF, 2 runs (1 to 15 atoms): 14 to 371 s each on 4 vCPUs (AMD EPYC).", "ωB97X-D3(BJ) relaxations of an anion, with its vibrations, and its single points in four functionals and with spin–orbit coupling, in PySCF, 2 runs (1 to 15 atoms): 13 to 432 s each on 4 vCPUs (AMD EPYC).", "ωB97X-D3(BJ) relaxations of a neutral species, with its vibrations, and its single points in four functionals and with spin–orbit coupling, and its ions at that structure, its Hartree–Fock orbitals and its dipole in small fields, in PySCF (6 atoms): 1,777 s on 8 vCPUs (AMD EPYC).", "ωB97X-D3(BJ) relaxations of a cation, with its vibrations, and its single points in four functionals and with spin–orbit coupling, in PySCF (6 atoms): 1,019 s on 8 vCPUs (AMD EPYC).", "ωB97X-D3(BJ) relaxations of an anion, with its vibrations, and its single points in four functionals and with spin–orbit coupling, in PySCF (6 atoms): 2,728 s on 8 vCPUs (AMD EPYC)."]}